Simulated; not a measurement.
{"formula": "CdIn2O4", "space_group": "Fd-3m", "property": "relaxed structure and ground state", "method": {"name": "LAK", "program": "VASP 6.6.1", "in_general": "The crystal is relaxed with density functional theory in VASP, a plane-wave PAW code, using LAK, a meta-GGA functional, with spin. DFT starts from a learned potential's guess (PET-MAD or PET-OMat) where that lies near the starting structure, and from the starting structure too where the guess goes far. A few collinear magnetic orders are tried wherever a moment survives, and the relaxation keeps the starting symmetry unless such an order lowers it. All this is at 0 K, for perfectly ordered crystals, without zero-point energy, spin–orbit coupling, a Hubbard U or long-range dispersion forces. VASP gives the energies, forces and stresses, and our own optimiser moves the atoms and the cell, with the stress corrected for the finite cutoff.", "caveats": ["It is calculated as a normal spinel, with all the Cd on the tetrahedral sites. Real samples can be partly inverted."]}, "structure": {"origin_choice": 2, "cell": {"a": 9.296}, "sites": [["Cd", "8a", 0.125, 0.125, 0.125], ["In", "16d", 0.5, 0.5, 0.5], ["O", "32e", 0.2635, 0.2635, 0.2635]], "relaxed_in": "LAK", "starting_structure": "a measured one from the Crystallography Open Database", "before_relaxation": {"space_group": "Fd-3m", "origin_choice": 2, "cell": {"a": 9.166}, "sites": [["Cd", "8a", 0.125, 0.125, 0.125], ["In", "16d", 0.5, 0.5, 0.5], ["O", "32e", 0.26, 0.26, 0.26]]}}, "values": {"volume_Å3_per_atom": 14.34, "density_g_per_cm3": 6.72, "formation_energy_eV_per_atom": -1.825, "band_gap_eV": 1.63, "least_direct_gap_eV": 1.7, "magnetic_order": "none"}, "measured": ["Measured at an unlisted temperature: a = 9.166 Å (Zeitschrift für Kristallographie 140, 410, 1974; COD 8104161). The relaxed volume is 4.3% larger. In the measured cell, the relaxed fractional coordinates put every atom within 0.06 Å of its measured place."], "notes_on_the_results": {"notes": ["Relaxed CdIn₂O₄: space group Fd-3m, 14 atoms in the primitive cell, 14.34 Å³ per atom, 6.72 g/cm³", "Neighbours: Cd has 4 O at 2.23 Å [CdO₄ tetrahedron]. In has 6 O at 2.21 Å [InO₆ octahedron, angles 83 to 97°]. O has 3 In at 2.21 Å and 1 Cd at 2.23 Å. The shortest In–In distance is 3.29 Å and Cd–In 3.85 Å.", "Formation energy: −1.825 eV per atom, from hcp Cd (space group P6_3/mmc), tetragonal In (space group I4/mmm) and O₂ molecules.", "Magnetism: no moments survive from a start with parallel spins.", "Band gap (LAK): 1.63 eV, indirect, from L to Γ. The least direct gap is 1.70 eV, at Γ."]}, "run_times": {"this_calculation": ["VASP, LAK single point, 2 runs (14 atoms): 5.4 min (3×3×3 k-mesh, spin-polarised, light settings) and 6.4 min (5×5×5 k-mesh) on 4 vCPUs (AMD EPYC).", "The learned potential PET-OMat, finite-difference Hessian to precondition DFT's relaxation (14 atoms): 13 s on 4 vCPUs (AMD EPYC).", "VASP, LAK relaxation (14 atoms, 3×3×3 k-mesh, 3 steps): 8.0 min on 4 vCPUs (AMD EPYC).", "VASP, LAK single point with band energies (14 atoms, 4×4×4 k-mesh, bands at 49 k-points): 19 min on 4 vCPUs (AMD EPYC).", "Together these used 2.6 vCPU-hours."]}}